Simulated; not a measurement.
{"formula": "TbPaGe2O8", "space_group": "I-4m2", "property": "refractive index and optical absorption", "method": {"name": "r²SCAN by independent particles, moved to HSE06's gap, without excitons, local fields, phonons or spin–orbit coupling", "program": "our DFT code", "known_error": "We have no test with 4f electrons held in the core, and in our tests on 54 other crystals with direct gaps over 1.2 eV, it missed the refractive index measured below the gap by 3% on average."}, "notes": ["The onsets share the error of HSE06's gap. In our three tests on gaps that end in an empty f level, HSE06 without spin–orbit coupling lay 0 to 1.1 eV above the measured optical gap.", "Coordinates of k are in the reciprocal axes of the conventional cell.", "The remaining notes are on the crystal's structure and ground state.", "Few compounds of Pa have been made, so a missing competing phase is likelier than usual.", "Tb is calculated as trivalent, with its 4f electrons held in the core, so their moment and levels are left out. Its PAW file is pslibrary's, regenerated with an added f projector that was set by agreement with VASP.", "Tb's filled 4f level can really lie above the anions' bands, and narrow the gap greatly.", "Where empty 5f levels set the gap, that in r²SCAN can be far narrower than a hybrid functional's, and we haven't tested it against measurement.", "With spin–orbit coupling a gap in r²SCAN is usually too narrow, so it needn't be nearer the real one than the gap without.", "The ground state's values with spin–orbit coupling are our DFT code's without it, plus the changes that VASP finds in r²SCAN, since our DFT code can't add it with our PAW files that hold 4f electrons in the core."], "caution": "Some of these results are doubtful; see the notes after them.", "values": {"refractive_index_at_long_wavelengths": 1.93, "electronic_permittivity": 3.71, "refractive_index_at_589_nm": 1.96, "refractive_index_at_589_nm_by_polarisation": {"across c": 1.94, "along c": 2.02}, "birefringence_at_long_wavelengths": 0.081, "birefringence_at_589_nm": 0.087, "abbe_number": 34, "onset_of_direct_absorption_at_1_per_μm_eV": 4.99, "onset_above_band_gap_eV": 0.03, "onset_of_direct_absorption_at_10_per_μm_eV": 5.06, "direct_absorption_at_589_nm_per_μm": 0, "efficiency_of_an_ideal_solar_cell_0.5_μm_thick_by_direct_absorption_percent": 0.0}, "structure": {"cell": {"a": 7.039, "c": 6.414}, "sites": [["Tb", "2a", 0, 0, 0], ["Pa", "2c", 0, 0.5, 0.25], ["Ge", "2b", 0, 0, 0.5], ["Ge", "2d", 0, 0.5, 0.75], ["O", "8i", 0.1882, 0, 0.6788], ["O", "8i", 0.319, 0, 0.063]], "relaxed_in": "r²SCAN", "starting_structure": "a calculated one from the Alexandria database"}, "ground_state": {"method": "r²SCAN", "program": "our DFT code", "energy_above_hull_meV_per_atom": 23, "magnetic_order_without_4f_moments": "none"}, "notes_on_the_results": {"notes": ["Every transition is moved up by 1.41 eV, which makes the least direct gap 4.98 eV, as in HSE06. The band gap in HSE06 is 4.96 eV, and without phonons nothing is absorbed between the two.", "The transition across r²SCAN's least direct gap, at the zone-boundary point k = (0.5, 0, 0.5), is weak: its Kane energy 2|p|²/m is 0.13 eV, as a mean over polarisations (0.19 across c and 0.00 along c). That is summed over the 2 transitions within about 0.03 eV of the lowest. No transition at that point up to 3.0 eV higher has a mean Kane energy of 1 eV. But absorption is strong just above that gap, so the transition across the least direct gap doesn't describe the edge.", "Up to 12 eV, the mean ε₂, smoothed by 0.1 eV, has peaks of 3.7 at 5.8 eV and 4.4 at 10.7 eV.", "If p, d or f levels of Pa form a band edge, spin–orbit coupling mixes them, which can brighten a weak or forbidden transition, though not one that parity forbids. The 4f electrons of Tb are held in the core, so every transition from or to them is missing, and the real crystal can absorb light below these onsets. r²SCAN misplaces the f levels of Pa, so the transitions from or to them are unreliable.", "Spin–orbit coupling, which is left out, narrows the least direct gap by an estimated 0.40 eV, and may move the onsets by as much.", "The remaining notes are on the crystal's structure and ground state.", "The ground state's band edges weren't searched for again with spin–orbit coupling, so its gap with that may be too wide."]}, "run_times": {"this_property": ["Our DFT code, HSE06 single point with band energies (12 atoms, 32 k-points, bands at 2 k-points): 26 s on 16 vCPUs (Intel Xeon).", "Our DFT code, r²SCAN single point with independent-particle optics (12 atoms, 5×5×5 k-mesh, 103 bands, k·p interpolation between the k-points): 58 s on 4 vCPUs (Intel Xeon).", "Our DFT code, r²SCAN single point with independent-particle optics (12 atoms, 5×5×5 k-mesh, 1 k-point for the optics, 38 empty bands): 21 s on 4 vCPUs (Intel Xeon).", "Together these used 12 vCPU-minutes."]}}